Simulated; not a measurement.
{"formula": "SnS", "space_group": "Pnma", "property": "point defect", "of": {"defect": "interstitial Sn"}, "method": {"name": "DD-RSH-CAM supercell at one k-point, with the atoms held where r²SCAN+rVV10 left them after a search in PBEsol, and corrected for its size", "program": "VASP 6.6.1, with our DFT code for the band gap and the permittivities, our DFT code for the step to the valence-band top, and pydefect 0.10.1 for the correction", "known_error": "This sort of defect wasn't checked systematically, but donors' levels deeper than 0.1 eV were 0.4 eV from measured ones on average, and anion vacancies' 0.2 eV. Any check of this hybrid's levels against measurement, here or in the notes, used r²SCAN's step from the supercell's highest filled level to the valence-band top. None was repeated with the hybrid's own step, which is used here. That step is calculated in our DFT code, and is taken to be the same in VASP. At its one k-point the perfect supercell has relaxed to a structure that differs by 0.10 Å (root mean square) from the crystal's own cell. The band edges are that cell's, and the supercell's may differ, so the levels' places in the gap are less sure."}, "notes": ["Charges from +4 to −2 were calculated, in a supercell of 48 atoms whose images lie 9.7 Å apart. There, at one mean-value k-point, away from Γ, VASP relaxed 31 defect structures with PBEsol, and then, with r²SCAN+rVV10, the best at each charge that the defect held. A relaxation stops, often at its first step in the second functional, once it is predicted to gain under 4 meV more in the first or 8 meV in the second, and that gain is counted. One that runs out of steps may have up to 50 meV left. The size correction (after Kumagai and Oba) uses a static permittivity of 23 to 33 by axis.", "Each charge's spin was chosen in PBEsol, at a k-point that splits degenerate levels, so a higher one may be the true one. Only the nearest neighbours are listed, so longer bonds may be left out."], "caution": "Some of these results are doubtful; see the notes after them.", "values": {"host_band_gap_eV": 1.08, "stable_charges": [4, 3, 2, 0], "transition_levels": [{"charges": "+4/+3", "above_valence_band_eV": 0.13, "below_conduction_band_eV": 0.95}, {"charges": "+3/+2", "above_valence_band_eV": 0.15, "below_conduction_band_eV": 0.93}, {"charges": "+2/0", "above_valence_band_eV": 0.74, "below_conduction_band_eV": 0.35}]}, "structure": {"cell": {"a": 11.176, "b": 3.956, "c": 4.444}, "sites": [["Sn", "4c", 0.1186, 0.25, 0.1289], ["S", "4c", 0.3501, 0.25, 0.0154]], "relaxed_in": "r²SCAN+rVV10", "starting_structure": "a measured one from the Crystallography Open Database"}, "ground_state": {"method": "r²SCAN+rVV10", "program": "our DFT code", "energy_above_hull_meV_per_atom": 0, "magnetic_order": "none"}, "notes_on_the_results": {"notes": ["VASP then ran DD-RSH-CAM on seven of the defect's structures and on the perfect cell, with the atoms held. Those are the states that were stable in r²SCAN or might become so, and the hybrid hasn't tested any other charge. The valence-band top is the perfect cell's highest level, moved by DD-RSH-CAM's own step from its k-point to the true top, and the gap of 1.1 eV is DD-RSH-CAM's by our DFT code. These values leave out spin–orbit coupling, which narrows the ground state's gap by 0.02 eV. The step from the perfect cell's highest filled level to the valence-band top is 0.44 eV, by two DD-RSH-CAM runs in our DFT code on r²SCAN+rVV10's structures: the perfect supercell at its one k-point, and the crystal's own cell on a k-mesh. Having only one k-point shifts that level, usually downwards through the exact exchange, and counting the step from it cancels that error. DD-RSH-CAM's share of exact exchange falls from 100% at short range to 8% at long range, which is the inverse of the crystal's electronic permittivity, and is half way between at 0.4 Å.", "As the Fermi level rises through the gap, the defect's charge goes from +4 to +3, then +2, then 0. (+4/+3) lies 0.13 eV above the valence-band top and 0.95 eV below the conduction-band bottom. (+3/+2) lies 0.15 eV above the valence-band top and 0.93 eV below the conduction-band bottom. (+2/0) lies 0.74 eV above the valence-band top and 0.35 eV below the conduction-band bottom. It takes more than one electron at once (negative U), and there the charge +1 lies 0.18 eV higher. No negative state was found to be stable in the gap (though the crossing (0/−2) lies only 0.04 eV inside the conduction band).", "Counting from the valence-band top, the study from r²SCAN+rVV10's energies, in HSE06's gap of 1.2 eV, has (+4/+3) at 0.11 eV; (+3/+2) at 0.16 eV; (+2/0) at 0.74 eV; (0/−2) at 1.13 eV. That puts (+4/+3) 1.07 eV, (+3/+2) 1.02 eV, (+2/0) 0.44 eV and (0/−2) 0.05 eV below HSE06's conduction-band bottom.", "At a charge of +2, it has 3 S at 2.56 to 2.84 Å and 3 Sn at 2.88 to 2.98 Å, and one S atom has moved 0.8 Å away from it. At a charge of +3, with one unpaired electron and 44% of the atoms' spin on three Sn and one S, it has 3 S at 2.53 to 2.74 Å and 3 Sn at 2.84 to 2.97 Å, and one S atom has moved 0.8 Å away from it. At a charge of 0, it has 2 S at 2.59 to 2.74 Å and 3 Sn at 2.89 to 2.96 Å, and one Sn atom has moved 1.1 Å away from it. At a charge of +4, it has 3 S at 2.48 to 2.68 Å and 2 Sn at 2.80 to 2.91 Å.", "That near the valence-band top, and at so high a charge, (+4/+3) and (+3/+2) may not lie in the gap at all, given the error of the correction for the cell's size.", "The charge +3 is stable by only 0.01 eV, which is within this method's error, so it may not be stable at all.", "The remaining notes are on the crystal's structure and ground state.", "At its size, the gap in r²SCAN+rVV10 is typically 20 to 40% too narrow, by our tests, and can be under half the real one."]}, "run_times": {"this_property": ["Our DFT code, r²SCAN DFPT permittivity and Born charges with their ground state (8 atoms, 120 k-points, 360-point k-mesh for the density and further k-points of its own for the field's response): 61 s on 16 vCPUs (AMD EPYC).", "Our DFT code, RPA@r²SCAN dielectric matrix at one q-point with its ground state (8 atoms, 4 k-points, 820 empty bands, 150 eV screening cutoff): 17 s on 16 vCPUs (AMD EPYC).", "Our DFT code, DD-RSH-CAM single point (8 atoms, 72 k-points): 44 s on 16 vCPUs (AMD EPYC).", "Our DFT code, DD-RSH-CAM's screened stand-in single point with band energies (8 atoms, 72 k-points, bands at 8 k-points): 2.0 min on 16 vCPUs (AMD EPYC).", "Our DFT code, r²SCAN single point, 2 runs (8 atoms): 4 s (50 k-points) and 9 s (210 k-points) on 4 vCPUs (Intel Xeon 6975P-C).", "Our DFT code, r²SCAN single point with band energies, 5 runs (8 atoms): from 5 s (50 k-points, bands at 6 k-points) to 11 s (50 k-points, bands at 35 k-points) on 4 vCPUs, summing to 38 s.", "Our DFT code, HSE06 single point with band energies (8 atoms, 72 k-points, bands at 8 k-points): 2.0 min on 16 vCPUs (AMD EPYC).", "Our DFT code, r²SCAN DFPT Γ-point phonons, permittivity and Born charges with their ground state (8 atoms, 120 k-points, 360-point k-mesh for the density and further k-points of its own for the field's response): 6.5 min on 4 vCPUs (Intel Xeon Platinum 8488C).", "pydefect, finite-size charge corrections, 36 runs: 2 to 3 s each on 4 vCPUs (AMD EPYC), summing to 76 s.", "Our DFT code, DD-RSH-CAM single point of the perfect supercell for the step to the valence-band top (48 atoms, 1 k-point): 10 s on 16 vCPUs (Intel Xeon).", "Our DFT code, DD-RSH-CAM single point with band edges for the step to the valence-band top (8 atoms, 126 k-points): 14 s on 16 vCPUs (Intel Xeon).", "Its runs, timed or not, include those on the perfect crystal, and the semilocal search for the defect's structures."]}}